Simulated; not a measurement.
{"formula": "V2O3(SeO3)2", "space_group": "P2_1/c", "property": "one free layer's structure and bands, and the energy to peel it off the crystal", "method": {"name": "r²SCAN+rVV10, with HSE06 for the gap that is marked so", "program": "dft", "known_error": "In our tests its exfoliation energies lay within the wide scatter of measurements for three crystals and 35% under the one measurement for a fourth, the gaps of 11 monolayers were on average a fifth narrower than tunnelling spectra give on a substrate (which itself narrows them), and the ionisation energies of three dichalcogenides were within 0.15 eV of the usual values on a substrate, so that with the narrow gaps their affinities came out 0.4 to 0.6 eV too large, while wide-gap BN's ionisation energy was 1.5 eV too small. Those tests were all without HSE06."}, "notes": ["The layer's values leave out spin–orbit coupling.", "The shortest contact between the crystal's layers is O–O.", "The layer was relaxed with about 14 Å of vacuum between its images, keeping its symmetry, and wasn't tested for distortions or unstable vibrations. Its cell is converged to about 0.3% by its stress, with any steps made between relaxations in fixed cells.", "The space group and the ground state are the bulk crystal's, as are the sizes of the errors in the later notes, though their warnings about the method hold for the layer too.", "The remaining notes are on the crystal's structure and ground state.", "In our tests on thirteen oxides of pentavalent V, the gap in r²SCAN was from 13% narrower than the measured one to 30% wider, and more often wider."], "caution": "Some of these results are doubtful; see the notes after them.", "values": {"exfoliation_energy_meV_per_Å2": 23.5, "exfoliation_energy_meV_per_atom": 56, "layer_band_gap_eV": 2.35, "layer_gap_is_direct": true, "layer_valence_top_at": "Γ", "layer_conduction_bottom_at": "Γ", "layer_band_gap_hse06_eV": 3.45, "layer_ionisation_energy_eV": 7.86, "layer_electron_affinity_eV": 5.51, "layer_magnetic_order": "none", "layer_thickness_between_outermost_nuclei_Å": 4.26, "layer_strain_when_freed_percent": {"least": -0.4, "greatest": -0.3}, "layer_spacing_in_the_crystal_Å": 5.41, "shortest_contact_between_layers_Å": 2.78}, "structure": {"free_layer": {"layer_group_in_its_standard_setting": "p2_1/b11", "cell": {"a": 6.977, "b": 17.727, "gamma": 90.0}, "columns": ["element", "x", "y", "height_Å"], "atoms": [["V", 0.1687, 0.475, -1.047], ["V", 0.3313, 0.975, -1.047], ["V", 0.104, 0.6647, -0.721], ["V", 0.396, 0.1647, -0.721], ["V", 0.604, 0.8353, 0.721], ["V", 0.896, 0.3353, 0.721], ["V", 0.6687, 0.025, 1.047], ["V", 0.8313, 0.525, 1.047], ["Se", 0.7214, 0.4366, -1.721], ["Se", 0.7786, 0.9366, -1.721], ["Se", 0.6536, 0.6608, -0.725], ["Se", 0.8464, 0.1608, -0.725], ["Se", 0.1536, 0.8392, 0.725], ["Se", 0.3464, 0.3392, 0.725], ["Se", 0.2214, 0.0634, 1.721], ["Se", 0.2786, 0.5634, 1.721], ["O", 0.1794, 0.9982, -2.131], ["O", 0.3206, 0.4983, -2.131], ["O", 0.5373, 0.9392, -2.091], ["O", 0.9627, 0.4392, -2.091], ["O", 0.2446, 0.6799, -1.904], ["O", 0.2554, 0.1799, -1.904], ["O", 0.6343, 0.1823, -1.538], ["O", 0.8657, 0.6823, -1.538], ["O", 0.2486, 0.8706, -0.746], ["O", 0.2514, 0.3706, -0.746], ["O", 0.7067, 0.3614, -0.676], ["O", 0.7933, 0.8614, -0.676], ["O", 0.0514, 0.5628, -0.66], ["O", 0.4486, 0.0629, -0.66], ["O", 0.6913, 0.5105, -0.649], ["O", 0.8087, 0.0105, -0.649], ["O", 0.5745, 0.7479, -0.294], ["O", 0.9255, 0.2478, -0.294], ["O", 0.0745, 0.7521, 0.294], ["O", 0.4255, 0.2522, 0.294], ["O", 0.1913, 0.9895, 0.649], ["O", 0.3087, 0.4895, 0.649], ["O", 0.5514, 0.9372, 0.66], ["O", 0.9486, 0.4371, 0.66], ["O", 0.2067, 0.1386, 0.676], ["O", 0.2933, 0.6386, 0.676], ["O", 0.7486, 0.6294, 0.746], ["O", 0.7514, 0.1294, 0.746], ["O", 0.1343, 0.3177, 1.538], ["O", 0.3657, 0.8177, 1.538], ["O", 0.7446, 0.8201, 1.904], ["O", 0.7554, 0.3201, 1.904], ["O", 0.0373, 0.5608, 2.091], ["O", 0.4627, 0.0608, 2.091], ["O", 0.6794, 0.5017, 2.131], ["O", 0.8206, 0.0017, 2.131]], "relaxed_in": "r²SCAN+rVV10"}, "bulk_crystal": {"cell": {"a": 7.046, "b": 7.008, "c": 13.91, "beta": 101.2}, "sites": [["V", "4e", 0.0385, 0.1688, 0.4253], ["V", "4e", 0.388, 0.1286, 0.6313], ["Se", "4e", 0.0435, 0.72, 0.3581], ["Se", "4e", 0.4016, 0.6787, 0.6266], ["O", "4e", 0.0643, 0.537, 0.8412], ["O", "4e", 0.0918, 0.6967, 0.4829], ["O", "4e", 0.1708, 0.1707, 0.8932], ["O", "4e", 0.1864, 0.0618, 0.5305], ["O", "4e", 0.2023, 0.7355, 0.1656], ["O", "4e", 0.2025, 0.1924, 0.1654], ["O", "4e", 0.4672, 0.0974, 0.766], ["O", "4e", 0.4717, 0.7281, 0.4073], ["O", "4e", 0.4924, 0.1029, 0.3867]], "relaxed_in": "r²SCAN+rVV10", "starting_structure": "a calculated one from the Materials Project"}}, "ground_state": {"method": "r²SCAN+rVV10", "program": "dft", "energy_above_hull_meV_per_atom": 0, "magnetic_order": "none"}, "notes_on_the_results": {"notes": ["Where the edges lie is less sure than the gap, since other valleys may come close.", "In HSE06, by the DFT code, at the same positions and without spin–orbit coupling, the layer's gap is 3.45 eV, direct or nearly so. The crystal's gap in HSE06 is 3.30 eV.", "The remaining notes are on the crystal's structure and ground state.", "Learned potentials relaxed some other structures of this formula and put them higher, and DFT didn't calculate them, so one may still be lower."]}, "run_times": {"this_property": ["r²SCAN+rVV10 single point, 15 runs (52 atoms): from 18 s (40 k-points) to 30 s (8 k-points, cell with vacuum) on 16 vCPUs (AMD EPYC), summing to 5.8 min.", "r²SCAN+rVV10 relaxation in a fixed cell, 4 runs (52 atoms, 8 k-points, cell with vacuum): from 39 s (6 steps) to 58 s (9 steps) on 16 vCPUs (AMD EPYC), summing to 3.1 min.", "r²SCAN+rVV10 single point with band energies, 2 runs (52 atoms, 8 k-points, cell with vacuum): 45 s (bands at 10 k-points) and 83 s (bands at 48 k-points) on 16 vCPUs (AMD EPYC).", "HSE06 single point, 2 runs (52 atoms): 49 s (18 k-points) and 62 s (3 k-points, cell with vacuum) on 32 vCPUs (Intel Xeon).", "Together these used 3.9 vCPU-hours."]}}